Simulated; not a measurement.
{"formula": "Sr2AuSn3", "space_group": "Fmmm", "property": "relaxed structure and formation energy", "method": {"name": "r²SCAN", "program": "dft", "known_error": "On alloys and other crystals with few anions or none in our tests, it missed measured formation enthalpies by 0.05 eV per atom and volumes by 1.5% on average. Its competing phases and elements may have used any of our builds. Put on one zero, their energies agreed within 0.13 meV per atom in nine of ten, but about one magnetic run in fifty ended in another state."}, "notes": ["A learned potential took the relaxation's first steps, and DFT finished it. No distortion of lower symmetry was looked for, except any that an order of spins or orbitals brings, so the crystal may be unstable against one.", "The values with spin–orbit coupling rest on a further run, with no atom moved. All the others leave it out.", "The hull is built from a list of measured and predicted phases of these elements, in the same method. Most of those were relaxed by a learned potential and then loosely by DFT, which in a few left the potential's cell as it was.", "In our tests the cohesive energies of 22 transition metals missed by 0.4 eV per atom on average, and a compound carries its elements' errors in proportion.", "The states at the Fermi level are averaged over about 0.1 eV.", "A label such as Sr1 counts that element's sites, in the structure's order.", "The formation energy is relative to fcc Sr (ferromagnetic in r²SCAN, unlike the real metal; the moments lower that metal by about 8 meV per Sr atom), fcc Au and grey Sn.", "Our list of phases has no other structure of this formula, so none was compared.", "r²SCAN puts grey tin, the reference for Sn, about 0.1 eV per atom too far below white tin, the metal (against the real difference in Mehl et al., arXiv:2010.07168). So a metal's formation energy can be about 0.1 eV too high for each Sn atom, as our fit to measured intermetallics also finds, with a wide scatter. That changes its energy above the hull only where elemental Sn is a competing phase."], "values": {"formation_energy_eV_per_atom": -0.678, "energy_above_hull_meV_per_atom": 31, "cohesive_energy_eV_per_atom": 3.48, "band_gap_eV": 0.0, "states_at_fermi_level_per_eV_per_atom": 0.24, "unenhanced_sommerfeld_coefficient_mJ_per_K2_per_mol_of_atoms": 0.55, "density_g_per_cm3": 6.56, "volume_Å3_per_atom": 30.74, "magnetic_order": "none", "formation_energy_with_spin_orbit_eV_per_atom": -0.686, "band_gap_with_spin_orbit_eV": 0.0, "states_at_fermi_level_with_spin_orbit_per_eV_per_atom": 0.22, "dimensions_of_bonding": 3, "is_polar": false, "nearest_neighbours_Å": {"Au–Sn": 2.65, "Sr–Sn": 3.6}, "neighbours": {"Sr1": "8 Sn at 3.60 Å and 4 Au at 3.62 Å", "Sr2": "10 Sn (4 at 3.60 and 6 at 3.67 Å) and 2 Au at 3.63 Å", "Au": "3 Sn at 2.65 Å and 6 Sr (4 at 3.62 and 2 at 3.63 Å)", "Sn1": "1 Au at 2.65 Å, 2 Sn at 2.81 Å and 6 Sr (4 at 3.60 and 2 at 3.67 Å)", "Sn2": "1 Au at 2.65 Å, 2 Sn at 2.80 and 2.81 Å and 6 Sr (4 at 3.60 and 2 at 3.67 Å)"}, "lowest_mixture_of_other_formulas": [{"formula": "SrSn2", "space_group": "P6_3mc", "share_of_atoms": 0.5, "formation_energy_eV_per_atom": -0.604, "structure_is_by_analogy": true}, {"formula": "SrAuSn", "space_group": "Pnma", "share_of_atoms": 0.5, "formation_energy_eV_per_atom": -0.815, "structure_is_from": "the Materials Project"}], "energy_above_that_mixture_meV_per_atom": 31}, "structure": {"cell": {"a": 9.539, "b": 9.454, "c": 16.36}, "sites": [["Sr", "8f", 0.25, 0.25, 0.25], ["Sr", "8g", 0.2483, 0, 0], ["Au", "8i", 0, 0, 0.3335], ["Sn", "8i", 0, 0, 0.1712], ["Sn", "16m", 0, 0.2429, 0.4146]], "relaxed_in": "r²SCAN", "before_relaxation": {"source": "a calculated one from the Alexandria database", "space_group": "Fmmm", "cell": {"a": 9.424, "b": 9.579, "c": 16.572}, "sites": [["Sr", "8f", 0.25, 0.25, 0.25], ["Sr", "8g", 0.2486, 0, 0], ["Au", "8i", 0, 0, 0.3332], ["Sn", "8i", 0, 0, 0.1707], ["Sn", "16m", 0, 0.2431, 0.4147]]}}, "notes_on_the_results": {"notes": ["The relaxed crystal is itself among the listed phases, one from Alexandria.", "No moments survive from a start with parallel spins.", "Its electrons could fill whole bands, but these overlap the next by at least 0.99 eV."]}, "run_times": {"relaxation_and_ground_state": ["The learned potential PET-MAD, first guess at the structure, which DFT may not use (12 atoms): 10 s on 4 vCPUs (Intel Xeon).", "r²SCAN single point, 3 runs (12 atoms): from 13 s (96 k-points, light settings) to 21 s (96 k-points, spin-polarised, light settings) on 4 vCPUs (AMD EPYC), summing to 52 s.", "r²SCAN single point (12 atoms, 243 k-points): 19 s on 16 vCPUs (Intel Xeon).", "r²SCAN relaxation (12 atoms, 128 k-points, 5 steps): 17 s on 16 vCPUs (AMD EPYC).", "r²SCAN single point with band energies (12 atoms, 147 k-points, bands at 110 k-points): 21 s on 16 vCPUs (AMD EPYC).", "r²SCAN single point with density of states (12 atoms, 54 k-points, 432-point k-mesh for the density of states): 15 s on 16 vCPUs (Intel Xeon).", "r²SCAN+SOC single point with density of states (12 atoms, 54 k-points, 432-point k-mesh for the density of states): 41 s on 16 vCPUs (AMD EPYC).", "Together these used 34 vCPU-minutes."]}}